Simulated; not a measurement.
{"formula": "Ba2BiFeS5", "space_group": "Pnma", "property": "the elastic constants, and the bulk, shear and Young's moduli, in a hybrid", "method": {"name": "small strains in a hybrid, starting from the crystal as relaxed in PBE0", "program": "dft", "run_in": "PBE0", "as_run": ["The DFT code strained the relaxed crystal in PBE0. Its stresses aren't corrected for its coarse k-mesh, since we make no such correction for a magnetic insulator."], "in_general": "The crystal is strained slightly along each independent direction, in the hybrid that relaxed it and its own magnetic order. Each cell's atoms are relaxed on a coarse k-mesh, and r²SCAN's change of stress on a fine one corrects for that, except in a magnetic or correlated insulator, or where a strain nearly closes r²SCAN's gap. The moduli are Hill's means at 0 K. The DFT code relaxes the crystal and each strained cell's atoms, and gives the stresses. Our own scripts combine them and fit the constants."}, "notes": ["The DFT code strained the relaxed crystal in PBE0. Its stresses aren't corrected for its coarse k-mesh, since we make no such correction for a magnetic insulator."], "structure": {"cell": {"a": 12.222, "b": 8.907, "c": 9.029}, "sites": [["Ba", "8d", 0.1767, 0.008, 0.1184], ["Bi", "4c", 0.4825, 0.25, 0.9726], ["Fe", "4c", 0.4042, 0.25, 0.3248], ["S", "4c", 0.004, 0.25, 0.972], ["S", "4c", 0.2259, 0.25, 0.3818], ["S", "4c", 0.288, 0.25, 0.8757], ["S", "8d", 0.056, 0.5467, 0.6795]], "relaxed_in": "PBE0", "starting_structure": "a measured one from the Crystallography Open Database"}, "values": {"bulk_modulus_in_GPa": 31, "shear_modulus_in_GPa": 19, "Young's_modulus_in_GPa": 47}, "notes_on_the_results": {"notes": ["Elastic constants in GPa (atoms relaxed under strains of about 1%, x along a and y in the plane of a and b, averaged over magnetic domains): C₁₁ = 67.2, C₁₂ = 17.2, C₁₃ = 14.0, C₂₂ = 65.3, C₂₃ = 27.9, C₃₃ = 40.7, C₄₄ = 27.8, C₅₅ = 16.8, C₆₆ = 16.6.", "A polycrystal, by Hill's mean: bulk modulus 31.5 GPa, shear modulus 18.8 GPa, Young's modulus 47.0 GPa, Poisson's ratio 0.25."]}, "run_times": {"this_calculation": ["PBE0 relaxation in a fixed cell for the elastic constants, 9 runs (72 atoms, 2 k-points, spin-polarised): from 86 s to 6.3 min (both of those: 5 steps) on 32 vCPUs, summing to 23 min."]}}